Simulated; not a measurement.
{"material": "amorphous SiO₂/largely crystalline HfO₂ with an oxide layer of 75% In and 25% Ti", "family": "dipole layers between amorphous silica and largely crystalline hafnia", "design": {"dopant": "In", "codopant": "Ti", "share": 25}, "added_cations_1e14_per_cm2": {"In": 5.44, "Ti": 1.81}, "method": "Learned potentials made this structure. NEP89 quenched the two films, and PET-MAD relaxed them, and then, with every mass set to 25 u, melted the middle of the stack at 5000 K, held it at 3200 K for 4.5 ps, cooled it to 1400 K in 9 ps and then to 100 K, and relaxed it. r²SCAN at 500 eV (PAW, Γ point, dipole correction) then relaxed it for up to 12 steps, towards 0.12 eV/Å. Atoms tagged 0 stayed where the potentials put them, and those tagged 2 moved as one body. The undoped stacks' and crystalline oxides' values were calculated beforehand in the DFT code, with the same PAW files. A threshold shift is the vacuum step of a blank, which is the same stack with a layer of HfO₂, less this stack's.", "check_against_measurements": "This method missed its check: for six elements, differences between mean shifts were 0.32 V off, where 0.25 was allowed and predicting no change gives 0.44. That supports a large change's direction, and not its size. The other quantities are unchecked. No measured shift was compared for In. Measured with Ti alone, in other stacks: about +0.25 V for 1 nm of its oxide (Maeng et al., Applied Physics Letters 96, 082905, 2010).", "limits": "There is no silicon channel, gate metal or fixed charge, and the layer was put at the interface by hand. The potentials have no explicit long-range electrostatics. PET-MAD's energies favour large dipoles more than r²SCAN's do, so it probably exaggerates differences between layers. The slab's free faces can set its gap. The melt's height is fixed by an assumed volume for each oxide, which the added thickness mostly repeats.", "note": "This is one small glass. Its step scatters from glass to glass by 0.6 to 1.2 V, depending on the layer, so only the mean of many is a prediction. A state's shares are as the DFT code divides it among the atoms, and another division would give other shares.", "zero_of_the_shifts": "The blank only adds HfO₂ to HfO₂, which should shift nothing, yet its vacuum step lies 0.26 ± 0.05 V from that of the stack with no layer, for an unknown cause. So the zero of these shifts is unsure by about that much, and those from the blank were mostly more negative than the measured ones. This layer's mean shift is negative from the blank and positive from the stack with no layer, so the calculation doesn't show which way it moves a threshold.", "threshold_shift_of_all_cells_V": {"mean": -0.043, "standard_error": 0.065, "cells": 127, "mean_from_the_stack_with_no_layer": 0.22}, "r2SCAN": {"vacuum_step_hafnia_less_silica_eV": -1.732, "slab_gap_eV": 2.676, "highest_filled_state_shares": {"O": 0.94, "Si": 0.03, "Hf": 0.0, "In": 0.02, "Ti": 0.01}, "lowest_empty_state_shares": {"O": 0.36, "Si": 0.01, "Hf": 0.02, "In": 0.29, "Ti": 0.32}, "threshold_shift_V": 0.03, "largest_force_left_eV_per_angstrom": 0.091, "dopants": {"In": {"effective_coordination_number": 4.84, "oxygen_bond_angstrom": 2.146, "share_of_its_oxygens_on_Si": 0.38, "share_of_its_oxygens_on_Hf": 0.43}, "Ti": {"effective_coordination_number": 3.79, "oxygen_bond_angstrom": 1.851, "share_of_its_oxygens_on_Si": 0.29, "share_of_its_oxygens_on_Hf": 0.43}}, "Si_O_Si_bridges": 43, "oxygens_on_one_Si": 10, "O_O_bonds": 0}, "structure_from_the_learned_potentials": {"cell_angstrom": [10.5, 10.5, 29.0], "elements": "O O O O O Si Si Si Si O Si Si O O O O O O O O Si Si O O Si Si O O O O Si O O Si Si O O Si O O Si Si Si Si O Si O O O O O O Si Si O O O Si O O O O O Si O O O O O Si O O Hf O Hf Hf Hf Hf O O O O O O O O O O O Hf O O O O O O O O O O O O O O Hf Hf Hf O O O O O Hf Hf Hf O O O O O Hf Hf Hf Hf Hf Hf O Hf O Hf Hf O O O O O Hf Hf O O Hf O O O O O In O O O In O Ti In O In O O O Ti In O O In O", "tags": "011010011110010011100101011000111100001111111011100001110000000000111001221111211121211221222121121212211212212121211212122122221122111121222112111111111111111111111", "positions_angstrom": [[1.5, 6.109, 8.718], [8.418, 1.067, 12.15], [1.499, 9.107, 15.235], [9.453, 1.032, 5.391], [0.387, 5.171, 13.9], [4.208, 8.184, 6.396], [9.647, 2.476, 6.186], [9.294, 5.159, 13.524], [9.514, 7.849, 11.839], [3.978, 9.434, 10.848], [8.023, 4.589, 9.644], [3.072, 6.487, 8.585], [7.533, 4.379, 8.088], [8.586, 3.822, 12.988], [8.498, 3.562, 5.773], [2.8, 2.696, 7.71], [2.137, 1.422, 9.937], [0.172, 2.42, 11.359], [6.874, 5.331, 10.61], [9.347, 2.106, 7.749], [7.524, 4.675, 6.501], [9.174, 1.938, 10.986], [7.769, 8.031, 7.83], [2.796, 2.727, 12.029], [6.704, 9.218, 7.86], [10.47, 6.623, 9.082], [8.482, 5.279, 14.977], [3.265, 4.152, 5.626], [8.193, 6.123, 6.117], [9.105, 8.671, 5.59], [1.652, 1.724, 11.458], [1.494, 0.41, 12.337], [9.254, 0.709, 9.875], [3.815, 3.624, 12.893], [9.963, 10.041, 5.903], [0.976, 9.902, 5.383], [5.645, 8.907, 6.675], [2.952, 1.328, 8.575], [6.245, 0.285, 10.967], [7.953, 8.298, 15.054], [5.838, 5.684, 11.841], [3.823, 7.832, 11.265], [7.461, 10.264, 11.941], [1.626, 4.825, 14.913], [9.049, 6.404, 12.455], [2.338, 2.895, 6.154], [6.812, 9.919, 13.414], [3.607, 6.787, 10.065], [9.413, 5.438, 9.469], [3.351, 7.867, 7.75], [0.69, 3.065, 6.022], [9.98, 10.101, 7.525], [4.397, 5.188, 6.264], [5.095, 10.22, 9.964], [5.846, 9.03, 9.194], [5.806, 3.318, 16.166], [5.934, 4.643, 6.061], [2.359, 10.478, 5.998], [3.961, 5.355, 7.833], [3.424, 9.337, 5.576], [2.252, 0.192, 7.631], [2.692, 1.472, 5.404], [4.458, 0.77, 8.839], [8.807, 7.499, 6.723], [10.143, 7.243, 7.586], [4.354, 6.725, 5.65], [10.339, 7.611, 10.416], [8.323, 3.14, 10.3], [2.918, 4.331, 14.047], [9.003, 0.622, 8.306], [7.481, 0.161, 7.877], [5.31, 7.287, 11.831], [4.021, 5.054, 23.188], [5.171, 3.303, 23.613], [8.265, 8.66, 19.558], [5.626, 3.163, 18.179], [0.605, 6.765, 18.184], [5.676, 10.293, 18.176], [10.421, 3.313, 23.617], [1.999, 8.188, 17.721], [4.14, 6.887, 19.705], [1.634, 3.272, 19.869], [2.729, 3.311, 23.563], [1.906, 5.151, 18.128], [5.492, 5.054, 21.799], [9.444, 3.068, 19.134], [7.043, 8.513, 17.961], [5.491, 8.556, 21.796], [10.418, 10.312, 23.612], [3.34, 7.753, 16.09], [7.976, 10.31, 23.562], [8.018, 8.56, 21.605], [5.492, 1.558, 21.794], [4.412, 8.611, 17.806], [2.727, 10.308, 23.559], [6.829, 10.248, 19.975], [9.851, 5.126, 17.865], [2.771, 1.563, 21.604], [1.705, 10.275, 19.979], [2.769, 8.562, 21.6], [6.965, 1.492, 18.098], [5.168, 10.306, 23.609], [5.166, 6.804, 23.611], [7.241, 5.51, 17.775], [5.624, 6.855, 18.259], [1.357, 10.313, 22.086], [2.847, 1.43, 19.408], [8.02, 5.059, 21.607], [10.417, 6.809, 23.613], [2.682, 7.85, 12.358], [7.975, 6.813, 23.562], [9.32, 10.298, 19.184], [6.61, 3.307, 22.087], [8.321, 1.459, 19.534], [1.36, 3.313, 22.088], [4.352, 1.485, 17.692], [5.25, 6.898, 16.134], [8.021, 1.562, 21.606], [1.129, 3.669, 15.982], [7.978, 3.31, 23.564], [3.252, 4.977, 19.586], [4.019, 8.556, 23.185], [9.27, 8.559, 23.19], [8.353, 5.09, 19.399], [6.606, 6.806, 22.088], [9.273, 5.059, 23.191], [2.725, 6.811, 23.555], [4.024, 1.556, 23.188], [9.438, 7.029, 19.377], [0.655, 3.534, 18.009], [6.608, 10.308, 22.087], [0.241, 8.562, 21.8], [4.142, 3.096, 19.651], [6.949, 3.498, 19.822], [1.572, 6.941, 19.99], [10.27, 8.507, 13.151], [9.273, 1.562, 23.191], [2.966, 8.628, 19.491], [0.243, 1.565, 21.8], [2.77, 5.056, 21.602], [1.355, 6.81, 22.084], [6.915, 6.754, 19.971], [9.674, 10.436, 15.477], [0.241, 5.06, 21.798], [2.916, 0.871, 14.851], [4.571, 4.658, 11.86], [6.953, 3.73, 14.357], [4.738, 5.013, 18.181], [6.368, 5.727, 13.396], [8.256, 8.882, 11.509], [4.71, 1.664, 15.456], [1.428, 1.586, 17.796], [10.153, 8.712, 14.982], [6.032, 7.745, 14.177], [4.184, 10.346, 19.6], [1.211, 0.694, 15.958], [10.084, 7.603, 16.525], [2.158, 6.206, 15.645], [5.028, 2.786, 13.621], [7.573, 0.058, 15.071], [8.209, 6.696, 16.394], [4.168, 8.684, 14.518], [7.585, 1.722, 14.809], [2.612, 9.639, 13.396], [6.006, 10.468, 16.068]]}, "structure_after_r2SCAN": {"cell_angstrom": [10.5, 10.5, 29.0], "elements": "O O O O O Si Si Si Si O Si Si O O O O O O O O Si Si O O Si Si O O O O Si O O Si Si O O Si O O Si Si Si Si O Si O O O O O O Si Si O O O Si O O O O O Si O O O O O Si O O Hf O Hf Hf Hf Hf O O O O O O O O O O O Hf O O O O O O O O O O O O O O Hf Hf Hf O O O O O Hf Hf Hf O O O O O Hf Hf Hf Hf Hf Hf O Hf O Hf Hf O O O O O Hf Hf O O Hf O O O O O In O O O In O Ti In O In O O O Ti In O O In O", "tags": "011010011110010011100101011000111100001111111011100001110000000000111001221111211121211221222121121212211212212121211212122122221122111121222112111111111111111111111", "positions_angstrom": [[1.5, 6.109, 8.718], [8.521, 1.132, 12.104], [1.715, 9.338, 15.006], [9.453, 1.032, 5.391], [0.646, 5.242, 13.573], [4.208, 8.184, 6.396], [9.647, 2.476, 6.186], [9.538, 5.233, 13.288], [9.616, 7.97, 11.709], [4.057, 9.52, 10.908], [8.079, 4.617, 9.603], [3.072, 6.487, 8.585], [7.533, 4.379, 8.088], [8.802, 3.918, 12.742], [8.498, 3.562, 5.773], [2.8, 2.696, 7.71], [2.154, 1.374, 9.946], [0.235, 2.551, 11.245], [6.98, 5.445, 10.516], [9.347, 2.106, 7.749], [7.524, 4.675, 6.501], [9.241, 2.022, 10.932], [7.769, 8.031, 7.83], [2.887, 2.87, 11.87], [6.704, 9.218, 7.86], [10.496, 6.638, 9.053], [8.776, 5.329, 14.756], [3.265, 4.152, 5.626], [8.193, 6.123, 6.117], [9.105, 8.671, 5.59], [1.701, 1.857, 11.417], [1.506, 0.642, 12.434], [9.307, 0.742, 9.864], [3.987, 3.709, 12.698], [9.963, 10.041, 5.903], [0.976, 9.902, 5.383], [5.645, 8.907, 6.675], [2.952, 1.328, 8.575], [6.352, 0.378, 10.842], [8.204, 8.442, 14.809], [5.948, 5.793, 11.726], [3.881, 7.878, 11.24], [7.565, 10.348, 11.805], [1.842, 4.958, 14.653], [9.201, 6.527, 12.328], [2.338, 2.895, 6.154], [6.901, 10.008, 13.263], [3.628, 6.843, 10.047], [9.478, 5.437, 9.457], [3.351, 7.867, 7.75], [0.69, 3.065, 6.022], [9.98, 10.101, 7.525], [4.397, 5.188, 6.264], [5.148, 10.267, 9.942], [5.842, 9.028, 9.196], [6.035, 3.493, 15.886], [5.934, 4.643, 6.061], [2.359, 10.478, 5.998], [3.961, 5.355, 7.833], [3.424, 9.337, 5.576], [2.252, 0.192, 7.631], [2.692, 1.472, 5.404], [4.458, 0.77, 8.839], [8.807, 7.499, 6.723], [10.143, 7.243, 7.586], [4.354, 6.725, 5.65], [10.414, 7.708, 10.298], [8.321, 3.152, 10.237], [3.179, 4.442, 13.893], [9.003, 0.622, 8.306], [7.481, 0.161, 7.877], [5.4, 7.382, 11.743], [4.355, 5.237, 22.87], [5.505, 3.486, 23.294], [8.575, 8.835, 19.234], [5.912, 3.343, 17.894], [0.906, 6.917, 17.878], [5.962, 10.458, 17.904], [10.755, 3.495, 23.298], [2.276, 8.346, 17.424], [4.444, 7.069, 19.402], [1.935, 3.449, 19.569], [3.063, 3.493, 23.245], [2.195, 5.292, 17.806], [5.826, 5.237, 21.481], [9.732, 3.24, 18.844], [7.324, 8.684, 17.668], [5.824, 8.739, 21.478], [10.752, 10.494, 23.293], [3.551, 7.908, 15.804], [8.31, 10.493, 23.244], [8.352, 8.742, 21.287], [5.826, 1.74, 21.476], [4.683, 8.794, 17.515], [3.06, 10.49, 23.241], [7.155, 10.431, 19.668], [10.133, 5.295, 17.56], [3.104, 1.745, 21.286], [2.009, 10.452, 19.657], [3.102, 8.744, 21.281], [7.255, 1.669, 17.788], [5.502, 10.489, 23.291], [5.5, 6.987, 23.293], [7.516, 5.678, 17.477], [5.902, 7.036, 17.963], [1.69, 10.495, 21.768], [3.151, 1.605, 19.083], [8.353, 5.241, 21.289], [10.751, 6.992, 23.294], [2.742, 7.914, 12.332], [8.308, 6.996, 23.244], [9.611, 10.473, 18.824], [6.944, 3.489, 21.769], [8.618, 1.623, 19.212], [1.694, 3.496, 21.77], [4.639, 1.646, 17.415], [5.442, 7.049, 15.853], [8.355, 1.745, 21.288], [1.316, 3.776, 15.682], [8.312, 3.493, 23.246], [3.54, 5.16, 19.268], [4.353, 8.738, 22.867], [9.603, 8.742, 22.872], [8.644, 5.274, 19.091], [6.94, 6.989, 21.769], [9.606, 5.242, 22.873], [3.059, 6.994, 23.237], [4.358, 1.739, 22.869], [9.743, 7.204, 19.072], [0.928, 3.685, 17.74], [6.941, 10.49, 21.768], [0.574, 8.744, 21.482], [4.437, 3.277, 19.351], [7.249, 3.681, 19.517], [1.89, 7.092, 19.672], [10.42, 8.688, 12.939], [9.607, 1.744, 22.873], [3.261, 8.812, 19.18], [0.576, 1.748, 21.482], [3.104, 5.239, 21.284], [1.689, 6.993, 21.766], [7.222, 6.935, 19.66], [9.88, 10.655, 15.221], [0.574, 5.243, 21.48], [3.209, 1.055, 14.587], [4.686, 4.778, 11.677], [7.167, 3.876, 14.11], [5.029, 5.19, 17.888], [6.529, 5.824, 13.252], [8.325, 8.954, 11.374], [5.014, 1.781, 15.186], [1.724, 1.771, 17.478], [10.414, 8.927, 14.761], [6.254, 7.924, 13.987], [4.491, 10.521, 19.329], [1.425, 1.034, 15.553], [10.344, 7.799, 16.275], [2.307, 6.365, 15.377], [5.241, 2.869, 13.332], [7.827, 0.205, 14.841], [8.526, 6.816, 16.092], [4.383, 8.888, 14.284], [7.754, 1.871, 14.581], [2.842, 9.827, 13.169], [6.264, 10.581, 15.826]]}, "run_times": ["melt and quench of 2 cells with the learned potential PET-MAD, 64 runs (165 atoms): 2,012 to 5,506 s each on 4 vCPUs (AMD EPYC, Intel Xeon).", "r²SCAN relaxation, 127 runs (165 atoms): 102 to 1,129 s each on 16 vCPUs (AMD EPYC, Intel Xeon).", "HSE06 single point, 4 runs (165 atoms): 474 to 1,427 s each on 16 vCPUs (AMD EPYC, Intel Xeon)."]}